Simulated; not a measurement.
{"formula": "Rb3HgCl5", "space_group": "I4/mcm", "property": "effective masses", "method": {"name": "r²SCAN+rVV10 without spin–orbit coupling or phonons, as the bare bands' conductivity masses, averaged over each edge's carriers at 300 K", "program": "The DFT code and BoltzTraP2 26.3.1", "known_error": "We have no test on bands as narrow as its holes', whose masses depend strongly on the functional, and whose real carriers often hop as small polarons, while in our tests the electrons' masses of 12 semiconductors were 8% off HSE06's."}, "notes": ["A carrier's mass is the harmonic mean over directions.", "The distance to the next band is the least at one k-point, among the states within 0.1 eV of the edge.", "A density-of-states mass gives the effective density of states at 300 K, and can lie under the conductivity mass where a band isn't parabolic.", "Coordinates of k are in the reciprocal axes of the conventional cell.", "The remaining notes are on the crystal's structure and ground state.", "The gap of a halide in r²SCAN+rVV10 is typically 25 to 35% too narrow, by our tests."], "structure": {"cell": {"a": 8.563, "c": 15.047}, "sites": [["Rb", "4a", 0, 0, 0.25], ["Rb", "8h", 0.1526, 0.6526, 0], ["Hg", "4b", 0, 0.5, 0.25], ["Cl", "4c", 0, 0, 0], ["Cl", "16l", 0.1604, 0.6604, 0.3535]], "relaxed_in": "r²SCAN+rVV10", "starting_structure": "a calculated one from the Alexandria database"}, "values": {"electron_mass_mₑ": 0.84, "electron_masses_by_direction_mₑ": {"in the ab plane": 0.86, "along c": 0.8}, "electron_density_of_states_mass_mₑ": 0.79, "effective_density_of_conduction_states_at_300_K_per_cm3": 1.8e+19, "conduction_bottom_at": "Γ", "distance_to_the_next_conduction_band_eV": 0.58, "hole_mass_mₑ": 12, "hole_masses_by_direction_mₑ": {"in the ab plane": 9.4, "along c": 26}, "hole_density_of_states_mass_mₑ": 9.5, "effective_density_of_valence_states_at_300_K_per_cm3": 7.4e+20, "valence_top_at": "zone-boundary point k = (0, 0, 1)", "distance_to_the_next_valence_band_eV": 0.0}, "ground_state": {"method": "r²SCAN+rVV10", "program": "dft", "energy_above_hull_meV_per_atom": 28, "magnetic_order": "none"}, "run_times": {"this_property": ["r²SCAN+rVV10 single point with band energies, 5 runs (18 atoms, 16 k-points): from 10 s (bands at 18 k-points) to 36 s (bands at 320 k-points) on 16 vCPUs, summing to 1.8 min.", "BoltzTraP2, band interpolation and Boltzmann transport (18 atoms, 8 bands, 145 irreducible k-points): 3 s on 4 vCPUs (AMD EPYC).", "Together these used 30 vCPU-minutes."]}}